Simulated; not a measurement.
{"formula": "Pd4AuTe8", "space_group": "R-3m", "property": "Bader charges", "method": {"name": "r²SCAN+rVV10, with Bader's analysis of the density", "program": "our DFT code", "known_error": "In our tests on over 100 crystals, our DFT code's and VASP's mean charges of an element differed by 0.01 e in the median, and by about 0.3 e at most, in perchlorates, where our DFT code's match a calculation with all the electrons."}, "notes": ["Sites are numbered by element in the order of the structure's list, and are given only where an element's atoms differ by 0.05 e or more.", "A Bader charge is not an oxidation state: in a salt it's usually smaller, and in an alloy it also counts how the atoms share the space.", "Our own script averages the atoms' charges, and gives any maximum of the density on a bond between two like atoms of a non-metal or metalloid to those atoms.", "Electrons between the atoms, as in an electride, count as an atom's unless the density has a maximum there.", "The values leave out spin–orbit coupling."], "structure": {"cell": {"a": 7.968, "c": 18.821}, "sites": [["Pd", "3a", 0, 0, 0], ["Pd", "9e", 0.5, 0, 0], ["Au", "3b", 0, 0, 0.5], ["Te", "6c", 0, 0, 0.2577], ["Te", "18h", 0.1647, 0.8353, 0.5913]], "relaxed_in": "r²SCAN+rVV10", "starting_structure": "a calculated one from the Alexandria database"}, "values": {"mean_charges_e": {"Pd": -0.14, "Au": -0.22, "Te": 0.1}, "charges_of_unlike_sites_e": {"Te1": 0.05, "Te2": 0.11}, "mean_basin_volumes_Å3": {"Pd": 17.9, "Au": 22.2, "Te": 31.4}}, "ground_state": {"method": "r²SCAN+rVV10", "program": "our DFT code", "energy_above_hull_meV_per_atom": 97, "magnetic_order": "none"}, "run_times": {"this_property": ["Our DFT code, r²SCAN+rVV10 single point with Bader charges (13 atoms, 7×7×7 k-mesh): 16 s on 16 vCPUs (Intel Xeon)."]}}